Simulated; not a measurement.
{"formula": "FeVSe2", "space_group": "P-4m2", "property": "electric field gradients and quadrupole couplings", "method": {"name": "r²SCAN+rVV10", "program": "dft", "known_error": "In our tests on 74 crystals, none a known magnet or with a U, 83 quadrupole couplings lay typically 10% from the measured ones, but small ones can be far off, and in four salts with nearly degenerate d orbitals Fe's Mössbauer splittings were mostly 1.6 to 3 times too large."}, "notes": ["The gradients are for atoms at rest. Vzz is the tensor's principal value of largest size. A coupling is the size of eQVzz/h, for the isotope's tabulated quadrupole moment Q (Stone, IAEA, INDC(NDS)-0833, 2021).", "The gradients are those of the magnetic state, whose order, uneven filling of the orbitals or slight distortion can give a site a gradient or an asymmetry that the structure's symmetry forbids. Where it makes a site's atoms differ, the largest is given. An NQR line leaves out the hyperfine field of that order, which would split it.", "The remaining notes are on the crystal's structure and ground state.", "Without a U, r²SCAN+rVV10 can turn an insulating sulfide or selenide with moments into a metal, as r²SCAN did GaV₄S₈ in our tests, though most such metals had no gap in HSE06 either.", "r²SCAN+rVV10 can give a metal moments that are too large, or that the real one lacks, and can choose the wrong order.", "r²SCAN puts the magnetic metals Cr, Fe and Co too low in energy beside many of their compounds, so this crystal's energy above the hull may be too high."], "caution": "Some of these results are doubtful; see the notes after them.", "structure": {"cell": {"a": 3.73, "c": 5.943}, "sites": [["Fe", "1a", 0, 0, 0], ["V", "1b", 0.5, 0.5, 0], ["Se", "2g", 0, 0.5, 0.2695]], "relaxed_in": "r²SCAN+rVV10", "starting_structure": "a calculated one from the Alexandria database"}, "values": {"sites": {"Fe": {"Vzz_1e21_V_per_m2": -1.3, "asymmetry": 0.0}, "V": {"Vzz_1e21_V_per_m2": -0.85, "asymmetry": 0.0, "Vzz_axis": "along c", "isotope": "51V", "quadrupole_coupling_size_MHz": 1.07, "highest_NQR_line_MHz": 0.228}, "Se": {"Vzz_1e21_V_per_m2": 5.94, "asymmetry": 0.19}}}, "ground_state": {"method": "r²SCAN+rVV10", "program": "dft", "energy_above_hull_meV_per_atom": 126, "magnetic_order": "ferrimagnetic", "kind_of_order_is_decided_in_this_method": false}, "notes_on_the_results": {"notes": ["At V, a coarser mesh of k-points changes the gradient by 5%.", "By Löwdin's projections, V's d orbitals hold 3.91 electrons, and dxy + dx²−y² − (dxz + dyz)/2 − dz² is −0.05, with z along the axis of Vzz. These counts move charge from anions to cations, so they compare only between sites with like neighbours, and to about 0.03 electron. A positive imbalance makes Vzz more positive, but uneven p orbitals, which aren't counted, often outweigh it.", "At Fe and Se, a coarser mesh of k-points may change the gradient by up to a quarter, or by 0.04 × 10²¹ V/m² where it is small.", "The remaining notes are on the crystal's structure and ground state.", "The magnetic order is undecided, since the lowest states are too close to rank with confidence."]}, "run_times": {"this_property": ["r²SCAN+rVV10 single point with electric field gradients, 2 runs (4 atoms, spin-polarised): 58 s (4,608 k-points) and 2.1 min (11,466 k-points) on 16 vCPUs (AMD EPYC).", "r²SCAN+rVV10 single point (4 atoms, 2,592 k-points, spin-polarised): 34 s on 16 vCPUs (AMD EPYC).", "Together these used 59 vCPU-minutes."]}}